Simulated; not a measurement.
{"formula": "SrCeEuNbO6", "space_group": "P-1", "property": "orbital make-up of the electronic states", "method": {"name": "r²SCAN+U (U = 1 eV on Ce), with Löwdin's projections of the states", "program": "dft", "known_error": "We haven't tested it with a U on an f shell, and without a U another choice of orbitals often changes a share by 10 to 60% of itself, and typically moves a centre by 0.1 eV, or by 0.3 for an early metal's d and 0.7 for a metal's p."}, "notes": ["The DFT code projects the states on free atoms' orbitals, made orthogonal by Löwdin's method, and our own script averages over energy, so counts and shares are approximate.", "A shell's centre is the mean energy of the middle 80% of its filled states, over all its element's atoms, and its marks are the means around their 10% and 90% points. Its count includes its share of the bonds, so a formally empty shell has one too.", "What a shell has below the lowest energy that is counted, as in the 2s bands of N, O and F, is left out, so its count can be short.", "Energies are from the valence-band top, and states are counted down to −12 eV. A shell may have gaps between its marks, so its centre is a mean and needn't be a level. Weight in a distant band can pull a mark far out, and the centre too.", "The U lowers the filled states of the shell that it acts on and raises the empty ones, so these figures depend on its size.", "The shares of the highest filled and the lowest empty state are means over any states that are degenerate with them. Those within 0.3 eV can differ, since a flatter band nearby can outweigh that state.", "The rest of the states lies in shells that aren't named, such as most elements' outer s, or in no orbital, as between the atoms. Most metals' empty p shells aren't projected on, so their neighbours' counts and shares take in part of that weight.", "The empty d shell of Sr is projected on for the shares, and not for the counts.", "The d shells of Sr, Ce and Eu are wide enough to take in part of the neighbours' states, so their weight in the filled states can be too high.", "These states are calculated without spin–orbit coupling, which would split Ce 4f and Eu 4f.", "The remaining notes are on the crystal's structure and ground state.", "r²SCAN can make the volume of a compound of divalent Eu 5% too small.", "r²SCAN puts europium's filled 4f states too high, so the real gap may be much wider than r²SCAN's.", "r²SCAN+U can choose the wrong magnetic order, or give one to a crystal that really has none."], "caution": "The crystal's structure or ground state is in some doubt; see the notes after the results.", "values": {"filled_shells": {"Ce 5d": {"electrons_per_atom": 1.2, "centre_eV": -5.62, "lower_mark_eV": -7.0, "upper_mark_eV": -4.0}, "Ce 4f": {"electrons_per_atom": 1.2, "centre_eV": -0.9, "lower_mark_eV": -4.5, "upper_mark_eV": -0.4}, "Eu 5d": {"electrons_per_atom": 0.8, "centre_eV": -5.34, "lower_mark_eV": -6.8, "upper_mark_eV": -3.8}, "Eu 4f": {"electrons_per_atom": 6.8, "centre_eV": -0.13, "lower_mark_eV": -0.2, "upper_mark_eV": -0.1}, "Nb 4d": {"electrons_per_atom": 2.5, "centre_eV": -6.56, "lower_mark_eV": -7.1, "upper_mark_eV": -5.2}, "O 2p": {"electrons_per_atom": 4.9, "centre_eV": -5.05, "lower_mark_eV": -6.7, "upper_mark_eV": -3.9}}, "shares_within_0.3_eV_of_the_valence_band_top_percent": {"Eu 4f": 95, "Nb 4d": 1, "Ce 4f": 1, "O 2p": 1, "Ce 5d": 1}, "shares_within_0.3_eV_of_the_conduction_band_bottom_percent": {"Nb 4d": 58, "Ce 5d": 14, "O 2p": 10, "Eu 4f": 7, "Eu 5d": 3, "Sr 4d": 2, "Ce 4f": 2, "the rest": 3}, "shares_of_the_highest_filled_state_percent": {"Eu 4f": 93, "Ce 4f": 5, "O 2p": 1}, "shares_of_the_lowest_empty_state_percent": {"Nb 4d": 63, "Ce 5d": 18, "O 2p": 6, "Eu 5d": 5, "Eu 4f": 5, "Sr 4d": 2, "the rest": 2}, "other_spins_edge_below_the_valence_band_top_eV": 3.54, "other_spins_edge_above_the_conduction_band_bottom_eV": 0.02, "top_and_bottom_have_opposite_spins": false}, "structure": {"cell": {"a": 5.843, "b": 6.033, "c": 8.361, "alpha": 89.8, "beta": 89.61, "gamma": 90}, "sites": [["Sr", "2i", 0.0125, 0.5491, 0.2476], ["Ce", "1a", 0, 0, 0], ["Ce", "1h", 0.5, 0.5, 0.5], ["Eu", "2i", 0.4824, 0.0519, 0.2507], ["Nb", "1b", 0, 0, 0.5], ["Nb", "1e", 0.5, 0.5, 0], ["O", "2i", 0.1099, 0.0376, 0.7263], ["O", "2i", 0.1805, 0.272, 0.4381], ["O", "2i", 0.2225, 0.3166, 0.0483], ["O", "2i", 0.2745, 0.8152, 0.4458], ["O", "2i", 0.3237, 0.7763, 0.0616], ["O", "2i", 0.4001, 0.5448, 0.7729]], "relaxed_in": "r²SCAN+U (U = 1 eV on Ce)", "starting_structure": "a calculated one from the Alexandria database"}, "ground_state": {"method": "r²SCAN+U", "program": "dft", "energy_above_hull_meV_per_atom": 14, "magnetic_order": "ferromagnetic", "kind_of_order_is_decided_in_this_method": false}, "notes_on_the_results": {"notes": ["The remaining notes are on the crystal's structure and ground state.", "Three compounds that might be among its lowest competing phases, Ce₁₃Eu₃O₂₄ (structure by analogy, space group C2, with 40 atoms in its primitive cell), Ce₁₅EuO₂₄ (structure by analogy, space group C2, with 40 atoms in its primitive cell) and Ce₇EuO₁₂ (structure by analogy, space group I2_12_12_1, with 40 atoms in its primitive cell), went uncalculated, so the energy above the hull may be too low.", "The magnetic order is undecided, since the lowest states are too close to rank with confidence.", "The electrons with a U may settle in several states, and this is the lowest that a search found in this cell."]}, "run_times": {"this_property": ["r²SCAN+U single point with density of states, 2 runs (20 atoms, 100 k-points, 630-point k-mesh for the density of states, spin-polarised): 4.0 to 7.7 min each on 16 vCPUs (AMD EPYC).", "Of these, the runs added for the analysis of the shells (methods run: r²SCAN+U) used 64 vCPU-minutes.", "Of these, the runs added for the analysis of the band edges (methods run: r²SCAN+U) used 2.0 vCPU-hours.", "A calculation may also rest on runs that weren't added for it."]}}